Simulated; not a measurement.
{"formula": "Ta2NiRuSn2", "space_group": "I-42d", "property": "Seebeck coefficient against doping and temperature", "of": {"carriers": "holes"}, "method": {"name": "Boltzmann equation at a constant relaxation time, on HSE06's bands with spin–orbit coupling, as our own script fitted them to its levels and r²SCAN's", "program": "The DFT code and BoltzTraP2 26.3.1", "known_error": "In our tests on 16 doped crystals with gaps under 1 eV in r²SCAN, it missed 66 measured coefficients by 20 μV/K in the median, and nine in ten by under 70."}, "notes": ["In an intermetallic compound of a transition metal, HSE06 can make the gap far too wide.", "The undoped values hang on the gap, and the coefficient above all on the assumption that electrons and holes have the same relaxation time. At 300 K they hold only for a perfect crystal, since a real one's defects can outnumber so few carriers.", "Each mass is that of one parabolic band with as many holes and the same conductivity or Seebeck coefficient. Those are of the holes alone, and count the undoped crystal's own among them.", "The values without an axis are for grains of all orientations side by side.", "While one sign of carrier conducts, the coefficient depends on how the relaxation time changes with energy, and not on its length. The second set of values has scattering in proportion to the density of states, which in doped crystals missed measurements by more, nearly always falling short, and sometimes had the wrong sign.", "Doping only moves the Fermi level in the static crystal's bands, which is crude at 10²¹ per cm³. Phonon drag and polarons are left out, and whether the crystal can be so doped or so heated isn't calculated.", "The remaining notes are on the crystal's structure and ground state.", "In an intermetallic compound, boride, carbide or silicide of a transition metal, the gap in r²SCAN can be too wide as well as too narrow."], "caution": "Some of these results are doubtful; see the notes after them.", "values": {"net_doping_per_cm3": [1e+18, 1e+19, 1e+20, 1e+21], "seebeck_coefficient_microvolt_per_K": {"300 K": [437, 246, 111, 90], "600 K": [574, 416, 250, 151], "900 K": [-65, 399, 346, 193]}, "seebeck_coefficient_with_scattering_by_density_of_states_microvolt_per_K": {"300 K": [376, 185, 35, -19], "600 K": [460, 288, 108, -8], "900 K": [null, 250, 184, 35]}, "seebeck_coefficient_by_axis_microvolt_per_K": {"a": {"300 K": [439, 248, 114, 97], "600 K": [577, 425, 261, 159], "900 K": [-99, 393, 357, 201]}, "c": {"300 K": [434, 242, 103, 71], "600 K": [568, 393, 225, 125], "900 K": [66, 417, 316, 166]}}, "conductivity_over_relaxation_time_1e18_per_ohm_m_s": {"300 K": [0.04, 0.39, 3.2, 20], "600 K": [0.029, 0.28, 2.5, 18], "900 K": [0.14, 0.23, 1.8, 15]}, "conductivity_over_relaxation_time_by_axis_1e18_per_ohm_m_s": {"a": {"300 K": [0.04, 0.39, 3.3, 22], "600 K": [0.031, 0.29, 2.6, 20], "900 K": [0.17, 0.26, 2.0, 17]}, "c": {"300 K": [0.04, 0.39, 3.1, 16], "600 K": [0.026, 0.25, 2.2, 13], "900 K": [0.09, 0.17, 1.4, 10]}}, "undoped_seebeck_coefficient_microvolt_per_K": {"300 K": null, "600 K": -137, "900 K": -155}, "undoped_seebeck_coefficient_with_scattering_by_density_of_states_microvolt_per_K": {"300 K": null, "600 K": null, "900 K": -191}, "undoped_seebeck_coefficient_by_axis_microvolt_per_K": {"a": {"300 K": null, "600 K": -200, "900 K": -186}, "c": {"300 K": null, "600 K": null, "900 K": -28}}, "undoped_conductivity_over_relaxation_time_1e18_per_ohm_m_s": {"300 K": 5.7e-06, "600 K": 0.0088, "900 K": 0.15}, "undoped_conductivity_over_relaxation_time_by_axis_1e18_per_ohm_m_s": {"a": {"300 K": 6.4e-06, "600 K": 0.01, "900 K": 0.18}, "c": {"300 K": 4.2e-06, "600 K": 0.0059, "900 K": 0.09}}, "undoped_carriers_of_each_sign_per_cm3": {"300 K": 66000000000000.0, "600 K": 1.3e+17, "900 K": 2.6e+18}, "fermi_level_below_the_valence_band_top_eV": {"300 K": [-0.07, 0.0, 0.1, 0.24], "600 K": [-0.21, -0.09, 0.04, 0.2], "900 K": [-0.32, -0.23, -0.05, 0.15]}, "conductivity_mass_in_electron_masses": {"300 K": [0.7, 0.72, 0.87, 1.4], "600 K": [1.0, 1.0, 1.1, 1.6], "900 K": [1.5, 1.5, 1.5, 1.9]}, "seebeck_mass_in_electron_masses": {"300 K": [0.65, 0.66, 0.88, 3.2], "600 K": [1.2, 1.3, 1.6, 3.1], "900 K": [2.1, 2.2, 2.3, 3.0]}, "highest_power_factor_over_relaxation_time_1e10_W_per_m_K2_s": {"300 K": 16, "600 K": 40, "900 K": 56}, "doping_at_that_power_factor_per_cm3": {"300 K": 1e+21, "600 K": 1e+21, "900 K": 1e+21}, "seebeck_coefficient_at_that_power_factor_microvolt_per_K": {"300 K": 90, "600 K": 151, "900 K": 193}, "with_a_coefficient_of_at_least_100_microvolt_per_K": {"highest_power_factor_over_relaxation_time_1e10_W_per_m_K2_s": {"300 K": 14}, "doping_at_that_power_factor_per_cm3": {"300 K": 6e+20}, "seebeck_coefficient_at_that_power_factor_microvolt_per_K": {"300 K": 100}}, "gap_of_these_bands_eV": 0.64}, "structure": {"cell": {"a": 6.077, "c": 12.111}, "sites": [["Ta", "8d", 0.2524, 0.25, 0.125], ["Ni", "4a", 0, 0, 0], ["Ru", "4b", 0, 0, 0.5], ["Sn", "8d", 0.7621, 0.25, 0.125]], "relaxed_in": "r²SCAN", "starting_structure": "a calculated one from the Open Quantum Materials Database"}, "ground_state": {"method": "r²SCAN", "program": "dft", "energy_above_hull_meV_per_atom": 0, "magnetic_order": "none"}, "notes_on_the_results": {"notes": ["The bands are r²SCAN's, corrected by a fit to HSE06's own levels at 35 k-points. Near the edges the fit misses a point that is left out of it by about 7 meV, on average.", "The bands have a gap of 0.64 eV, against a gap of 0.42 eV in r²SCAN with spin–orbit coupling. HSE06 was made self-consistent on a thin k-mesh, which can widen a narrow gap by about 0.05 eV.", "Within 0.3 eV of their top, the valence bands have maxima at Γ (one valley), at a point near k = (0.44, 0.42, 0.61) (2 valleys, in one spin–orbit branch, 0.19 eV lower) and at a point near k = (0.42, 0.42, 0.64) (2 valleys, in one spin–orbit branch, 0.21 eV lower). Here k is in the reciprocal axes of the conventional cell. Valleys with a barrier of under 15 meV between them count as one. Where the coupling parts the spins, a valley that is named for a point may lie beside it. Where two bands cross, the interpolation can make the crossing look like a valley.", "The sums count the calculated bands' states within 1.2 eV of the band edges, with BoltzTraP2's limit on the Fermi function's argument (fd._FD_XMAX) set to 60. For the second set, our script finds the mean squared velocity at each energy in bins of 0.005 meV, on up to eight randomly shifted k-meshes.", "BoltzTraP2 interpolated the bands from 103 k-points that symmetry leaves distinct, and misses further points near the edges by about 2 meV. As a check, the sums were repeated with those further points in the interpolation, with other random shifts. That changes the given tables of Seebeck coefficients and conductivities by 8% or less, with a coefficient's size taken as at least 86 μV/K and at most 500. Any that it changes by over 10%, or doesn't give, is null, as is an axis's coefficient wherever its conductivity is. So is any mass or power factor that rests on one, or itself changes by over 10%, or whose best doping isn't settled.", "The undoped crystal's own electrons and holes change the coefficient by 10 μV/K or more up to 10¹⁸ per cm³ at 600 K and up to 10¹⁹ at 900 K, and the second set's often at heavier doping and lower temperature too. Those values, of which some even have their sign reversed, hang on the gap, and on giving electrons and holes the same relaxation time.", "The highest power factor is sought among the dopings of 10¹⁷ to 10²¹ per cm³ that give the coefficient the carriers' own sign, and leave the Fermi level within 0.5 eV of the gap. At 300, 600 and 900 K it is still rising at one of those limits. At 300 K its coefficient is under 100 μV/K in size, so the carriers' own conduction of heat would leave a poor thermoelectric."]}, "run_times": {"this_property": ["r²SCAN+SOC single point with band energies, 5 runs (12 atoms, 75 k-points): from 8 s (bands at 6 k-points) to 1.7 min (bands at 79 k-points) on 16 vCPUs, summing to 2.9 min.", "Gaussian-process model of a hybrid's correction to the bands, 3 runs: 1 to 2 s each on 4 vCPUs (AMD EPYC), summing to 5 s.", "HSE06+SOC single point with band energies, 3 runs (12 atoms, 16 k-points, light settings): from 2.4 min (bands at 12 k-points) to 6.7 min (bands at 9 k-points) on 16 vCPUs, summing to 15 min.", "BoltzTraP2, band interpolation and Boltzmann transport, 2 runs (12 atoms, 24 bands): 22 s (103 irreducible k-points) and 23 s (139 irreducible k-points) on 4 vCPUs (Intel Xeon).", "BoltzTraP2, band interpolation and search for valleys (12 atoms, 24 bands, 103 irreducible k-points): 3 s on 4 vCPUs (AMD EPYC).", "Together these used 4.9 vCPU-hours."]}}